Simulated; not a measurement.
{"formula": "YPdPtSn", "space_group": "F-43m", "property": "orbital make-up of the electronic states", "method": {"name": "r²SCAN, with Löwdin's projections of the states", "program": "our DFT code", "known_error": "In our tests on 61 crystals, our DFT code and VASP agreed within 0.05 eV on a centre and 1 point on a share nine times in ten, but another choice of orbitals often changes a share by 10 to 60% of itself, and typically moves a centre by 0.1 eV, or by 0.3 for an early metal's d and 0.7 for a metal's p."}, "notes": ["Our DFT code projects the states on free atoms' orbitals, made orthogonal by Löwdin's method, and our own script averages over energy, so counts and shares are approximate.", "A shell's centre is the mean energy of the middle 80% of its filled states, over all its element's atoms, and its marks are the means around their 10% and 90% points. Its count includes its share of the bonds, so a formally empty shell has one too.", "Energies are from the Fermi level, and states are counted down to −12 eV, or −17 for Y 4d, Sn 5s and Sn 5p. A shell may have gaps between its marks, so its centre is a mean and needn't be a level. Weight in a distant band can pull a mark far out, and the centre too.", "Densities of states are of both spins, and are converged to about 5%, except beside narrow peaks and in dips. Those at the Fermi level are averaged over about 0.1 eV, so beside a steep edge they take in its tail.", "The rest of the states lies in shells that aren't named, such as most elements' outer s, or in no orbital, as between the atoms. Most metals' empty p shells aren't projected on, so their neighbours' counts and shares take in part of that weight.", "The d shell of Y is wide enough to take in part of the neighbours' states, so its weight in the filled states and at the Fermi level can be too high.", "These states are calculated without spin–orbit coupling, which would split Pt 5d and Sn 5p."], "values": {"filled_shells": {"Y 4d": {"electrons_per_atom": 2.1, "centre_eV": -3.18, "lower_mark_eV": -6.7, "upper_mark_eV": -0.5}, "Pd 4d": {"electrons_per_atom": 9.4, "centre_eV": -3.14, "lower_mark_eV": -4.5, "upper_mark_eV": -1.7}, "Pt 5d": {"electrons_per_atom": 9.0, "centre_eV": -3.41, "lower_mark_eV": -4.7, "upper_mark_eV": -1.9}, "Sn 5s": {"electrons_per_atom": 1.4, "centre_eV": -8.03, "lower_mark_eV": -9.3, "upper_mark_eV": -2.2}, "Sn 5p": {"electrons_per_atom": 2.8, "centre_eV": -3.51, "lower_mark_eV": -5.7, "upper_mark_eV": -0.6}}, "states_at_the_fermi_level_per_eV_per_atom": 0.44, "mean_states_per_eV_per_atom_in_ranges_from_the_fermi_level": {"−1.5 to 0 eV": 0.53, "−0.3 to 0 eV": 0.43, "0 to 0.3 eV": 0.47, "0 to 1.5 eV": 0.33}, "shares_at_the_fermi_level_percent": {"Sn 5p": 27, "Y 4d": 27, "Pd 4d": 17, "Pt 5d": 16, "Sn 5s": 3, "the rest": 10}, "states_at_the_fermi_level_per_eV_per_atom_of_its_element": {"Y 4d": 0.47, "Pd 4d": 0.29, "Pt 5d": 0.28, "Sn 5s": 0.044, "Sn 5p": 0.48}}, "structure": {"cell": {"a": 6.76}, "sites": [["Y", "4a", 0, 0, 0], ["Pd", "4c", 0.25, 0.25, 0.25], ["Pt", "4d", 0.75, 0.75, 0.75], ["Sn", "4b", 0.5, 0.5, 0.5]], "relaxed_in": "r²SCAN", "starting_structure": "a calculated one from the Alexandria database"}, "ground_state": {"method": "r²SCAN", "program": "our DFT code", "energy_above_hull_meV_per_atom": 73, "magnetic_order": "none"}, "notes_on_the_results": {"notes": ["Within 1.5 eV of the Fermi level the density of states, per eV and atom and averaged over about 0.1 eV, is highest (0.77) at −1.15 eV. It stays above half of that from −1.38 to +0.47 eV. Within 1.5 eV of the Fermi level it is lowest (0.20) at the lower end of that range."]}, "run_times": {"this_property": ["Our DFT code, r²SCAN single point with density of states (4 atoms, 9×9×9 k-mesh, 17×17×17 k-mesh for the density of states): 16 s on 4 vCPUs (AMD EPYC)."]}}